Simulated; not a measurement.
{"property": "adsorption energy", "adsorbate": "Ti(NMe2)4", "adsorbate_name": "tetrakis(dimethylamido)titanium", "adsorbate_formula": "C8H24N4Ti", "surface": "a free monolayer of WSe₂", "series": ["Adsorption of the compounds M(NMe2)4 on a free monolayer of WSe₂, changing the central atom M", "Adsorption of Ti(NMe2)4 on layered materials, changing the material"], "definition": "The energy of the slab with one adsorbate, less those of the relaxed clean slab and the free adsorbate, so that a negative one means binding. It has no zero-point, thermal or spin–orbit term.", "method": "Plane-wave PAW DFT, with a dipole correction and Gaussian smearing of 0.01 eV, extrapolated to none. r²SCAN+rVV10 relaxed the slabs at a cutoff of 570 eV with a shifted 2×2 mesh. rev-vdW-DF2, RPBE-D3, HSE06-D3 and ωB97M-V are self-consistent single points on those structures, at 510 eV (570 for ωB97M-V). D3 is the dftd3 library's, with zero damping for RPBE and Becke–Johnson damping for HSE06. The free adsorbate is in a box, at Γ, relaxed from a conformer that the learned potential OrbMol chose. The DFT code's cutoffs are the middle of a smooth edge, and its single points have its search for lower electronic states. The slab's runs have no spin, and that with the adsorbate was tested for a magnetic state.", "slab": "The sheet has the bulk crystal's lattice, and one atom is held so that it can't drift. Its cell has 32 Se and 16 W, and one adsorbate on one side, which is 0.66 per nm².", "search": "The learned potential PET-MAD with D3 and another learned potential proposed poses from 240 starts and 48 further moves. DFT took a few steps in 10 trials, and went on to relax 4. The search was for the whole molecule, and didn't look for its reactions, whose products may lie much lower. Starts were put in contact, so a barrier may lie between the gas and a structure here.", "known_errors": "Against 9 measured energies of hydrocarbons, N₂ and CO on graphite or graphene, r²SCAN+rVV10 passed our check. It missed them by 0.01 eV on average (3% of their mean), and changes between like cases by 0.02 eV (7%). The other methods' errors in the energies were 6% in rev-vdW-DF2 and 6% in RPBE-D3. None of those adsorbates had Ti, so this case counts as unchecked. In 76 adsorptions of molecules on silicon and, less often, its oxide and nitride, mostly weak ones, the mean differences from our values corrected to CCSD(T) were 8% (0.05 eV) for r²SCAN+rVV10, 10% for rev-vdW-DF2, 12% for ωB97M-V, 15% for RPBE-D3 and 17% for HSE06-D3. In 70 random cases, two searches that were at least as thorough as this one differed by over 0.05 eV in five (by up to 1.2 eV, or about 50%), and in a sixth only one of them found a minimum with the molecule whole. So a lower structure is missed in a few per cent or more. In 25 cases, 1.3 to 2 times the area moved the energy by 0.02 eV on average (1%), and 0.19 at most. In 27 cases on nine crystalline faces, a slab half as thick again moved it by 0.01 eV on average (1%) and 0.08 at most, but on rutile TiO₂(110) the thickness moved it by up to 0.3 eV (12%).", "adsorption_energy_eV": {"r²SCAN+rVV10": -0.68, "rev-vdW-DF2": -0.62, "RPBE-D3": -0.82, "HSE06-D3": -1.07, "ωB97M-V": -0.82}, "agreement": "The 5 functionals agree on the sign. They span 0.45 eV, or 66% of r²SCAN+rVV10's value.", "log10_of_the_desorption_rate_per_s": {"about": "Only an estimate, which takes the binding energy for the barrier. Its prefactor of 1e16 per second is assumed, and could be off by two or three powers of ten. Each 0.1 eV of error in the energy is about another, and r²SCAN+rVV10 mostly binds too strongly, so the true rate is probably higher, and may lie outside the range. A reaction may come first.", "150 °C": {"r²SCAN+rVV10": 8, "range_over_the_functionals": [3, 9]}, "300 °C": {"r²SCAN+rVV10": 10, "range_over_the_functionals": [7, 11]}}, "in_r²SCAN+rVV10": {"geometry": {"about": "A bond here is a distance within 0.4 Å of the sum of two covalent radii, or 0.3 Å with H.", "binding": "No atom of it is within bonding distance of the surface, and it has no ordinary hydrogen bond.", "pair_that_comes_nearest_to_a_bond_ang": {"adsorbate H to surface Se": 2.85}, "height_of_its_lowest_C_over_the_outermost_Se_ang": 3.25, "its_most_changed_bonds_free_and_adsorbed_ang": {"Ti–N": [[1.913, 1.896], [1.913, 1.928], [1.913, 1.925], [1.913, 1.911]]}, "largest_move_in_the_slab_but_for_H_ang": {"Se": 0.01}, "shortest_distance_to_its_periodic_images_ang": 5.9}, "parts_of_the_energy_eV": {"straining_the_slab": 0.0, "straining_the_adsorbate": 0.05, "between_its_periodic_images_without_the_slab": -0.01, "joining_the_two_in_those_shapes": -0.72}, "rVV10's_term_within_the_whole_eV": -0.58, "bader_charges_e": {"net_on_the_adsorbate's_atoms": 0.0}, "dipole_of_the_free_adsorbate_debye": 0.01, "shift_of_the_vacuum_level_on_adsorption_eV": -0.16, "structure": {"about": "In Å, from the slab's nearest atom, with z along the outward normal.", "cell_ang": [[13.2, 0.0, 0.0], [-6.6, 11.431, 0.0], [0.0, 0.0, 27.0]], "adsorbate": ["Ti -3.23 -1.97 4.49", "C -2.44 -4.66 3.66", "N -3.53 -3.72 3.75", "C -4.79 -4.33 3.41", "H -2.66 -5.58 4.24", "H -2.23 -4.97 2.63", "H -1.52 -4.24 4.07", "H -4.78 -4.76 2.40", "H -5.60 -3.59 3.45", "H -5.05 -5.15 4.10", "C -1.86 -1.32 7.03", "N -2.66 -2.27 6.29", "C -2.92 -3.47 7.05", "H -0.90 -1.75 7.34", "H -1.66 -0.43 6.43", "H -2.38 -1.00 7.95", "H -3.50 -4.18 6.47", "H -3.48 -3.24 7.97", "H -1.99 -3.96 7.37", "C -0.51 -1.38 3.56", "N -1.86 -0.87 3.70", "C -1.93 0.54 3.41", "H -0.45 -2.43 3.85", "H 0.20 -0.82 4.19", "H -0.15 -1.30 2.52", "H -2.96 0.90 3.49", "H -1.31 1.13 4.10", "H -1.58 0.77 2.39", "C -5.66 -0.45 5.64", "N -4.85 -0.99 4.58", "C -5.37 -0.71 3.26", "H -5.22 -0.70 6.61", "H -5.75 0.64 5.57", "H -6.68 -0.86 5.62", "H -4.71 -1.14 2.49", "H -6.37 -1.14 3.11", "H -5.44 0.37 3.06"], "nearest_atoms_of_the_slab": ["Se 0.00 0.00 0.00", "Se -3.30 -5.73 0.00", "Se -4.95 -2.87 0.01", "Se -3.30 -0.01 0.01", "Se -6.60 -5.72 0.01", "Se -1.65 2.85 0.01", "Se -6.61 0.00 0.01", "Se -1.66 -2.86 0.02", "Se 1.64 -2.86 0.02", "Se -0.01 -5.72 0.02"]}}, "orbital_levels_from_the_vacuum_eV": {"about": "A thin slab's edges differ from a thick crystal's, and may be those of either face. An empty level within 1.2 eV of the vacuum is left out.", "r²SCAN+rVV10": {"clean_slab_over_the_whole_zone": {"highest_filled": -5.35, "lowest_empty": -3.65}, "free_adsorbate": {"highest_filled": -4.76, "lowest_empty": -1.29}, "clean_slab_on_the_mesh": {"highest_filled": -5.4, "lowest_empty": -3.58}, "with_the_adsorbate_on_the_mesh": {"highest_filled": -4.75, "lowest_empty": -3.42, "shares_of_those_on_the_adsorbate": [0.98, 0.0]}}, "HSE06": {"clean_slab_over_the_whole_zone": {"highest_filled": -5.48, "lowest_empty": -3.44}, "free_adsorbate": {"highest_filled": -5.4}, "clean_slab_on_the_mesh": {"highest_filled": -5.54, "lowest_empty": -3.36}, "with_the_adsorbate_on_the_mesh": {"highest_filled": -5.35, "lowest_empty": -3.26, "shares_of_those_on_the_adsorbate": [0.96, 0.0]}}}, "runs_below": "They are those on the slab with its adsorbate, and any that ran out of memory. The references' had like inputs, and are left out with their warnings. The first steps were stopped after six on purpose, which the DFT code can call a failure.", "run_times": ["run in the DFT code that needed more memory, 3 runs: 79 to 3,207 s each on 8 vCPUs (AMD EPYC, Intel Xeon).", "relaxations with a learned potential, and not DFT (85 atoms): 54 s on one shared H100.", "search for poses with the learned potential PET-MAD-S 1.6.0 and D3 (85 atoms): 979 s on 16 vCPUs (Intel Xeon).", "r²SCAN+rVV10 first steps from several poses in the DFT code, 3 runs (85 atoms): 518 to 2,579 s each on 8 vCPUs (AMD EPYC, Intel Xeon).", "r²SCAN+rVV10 relaxation, 4 runs (85 atoms): 98 to 359 s each on 8 vCPUs (AMD EPYC, Intel Xeon).", "r²SCAN+rVV10 single point, 2 runs (85 atoms): 497 to 630 s each on 16 vCPUs (AMD EPYC).", "rev-vdW-DF2 and RPBE single points (85 atoms): 366 s on 8 vCPUs (Intel Xeon).", "HSE06 single point (85 atoms): 1,355 s on 16 vCPUs (Intel Xeon).", "run in the DFT code that needed more memory: 5,779 s on 16 vCPUs (Intel Xeon).", "ωB97M-V single point (85 atoms): 2,317 s on 32 vCPUs (AMD EPYC)."]}